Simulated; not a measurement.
{"formula": "NaLuS2", "space_group": "R-3m", "property": "relaxed structure and ground state", "method": {"name": "r²SCAN0", "program": "dft", "in_general": "The crystal is relaxed with density functional theory in a plane-wave PAW code, using r²SCAN0, a hybrid of r²SCAN with a quarter of exact exchange, with spin. DFT starts from a learned potential's guess (PET-MAD or PET-OMat) where that lies near the starting structure, and from the starting structure too where the guess goes far. A few collinear magnetic orders are tried wherever a moment survives, and the relaxation keeps the starting symmetry unless such an order lowers it. All this is at 0 K, for perfectly ordered crystals, without zero-point energy, spin–orbit coupling, a Hubbard U or long-range dispersion forces. Here r²SCAN relaxes each crystal first and searches its magnetic orders. r²SCAN0 then relaxes it again on a coarser k-mesh, and its energy is corrected to the usual mesh by the change that r²SCAN shows between the two. In HSE06, where we tested it, that leaves an error of about 2 meV per atom in an insulator, and up to 20 in a metal. Where both functionals give a crystal no moments and a gap of over 0.15 eV, and r²SCAN shows that the coarser mesh displaces its structure, that is corrected in the same way.", "caveats": ["Here k is in the reciprocal axes of the conventional cell. r²SCAN0 is meant for wide gaps. In our tests, those that it put under 5 eV were 0.8 eV too wide on average."]}, "values": {"volume_Å3_per_atom": 21.62, "density_g_per_cm3": 5.03, "formation_energy_eV_per_atom": -2.193, "band_gap_eV": 4.24, "least_direct_gap_eV": 5.34, "magnetic_order": "none"}, "structure": {"cell": {"a": 3.89, "c": 19.799}, "sites": [["Na", "3a", 0, 0, 0], ["Lu", "3b", 0, 0, 0.5], ["S", "6c", 0, 0, 0.2416]], "relaxed_in": "r²SCAN0", "starting_structure": "a measured one from the Crystallography Open Database", "before_relaxation": {"space_group": "R-3m", "cell": {"a": 3.891, "c": 19.85}, "sites": [["Na", "3a", 0, 0, 0], ["Lu", "3b", 0, 0, 0.5], ["S", "6c", 0, 0, 0.2415]]}}, "measured": ["Measured at 300 K: a = 3.891 Å and c = 19.850 Å (Fábry et al., Acta Crystallographica C, 2014; COD 2019541). The relaxed volume is 0.3% smaller. In the measured cell, the relaxed fractional coordinates put every atom within 0.01 Å of its measured place."], "notes_on_the_results": {"notes": ["Relaxed NaLuS₂: space group R-3m, 4 atoms in the primitive cell, 21.62 Å³ per atom, 5.03 g/cm³", "Neighbours: Na has 6 S at 2.89 Å [NaS₆ octahedron, angles 85 to 95°]. Lu has 6 S at 2.69 Å [LuS₆ octahedron]. S has 3 Lu at 2.69 Å and 3 Na at 2.89 Å. The shortest Na–Na distance is 3.89 Å, Lu–Lu 3.89 Å and Na–Lu 3.99 Å.", "Formation energy: −2.193 eV per atom, from bcc Na (space group Im-3m), hcp Lu (space group P6_3/mmc, ferromagnetic in the lowest state that our search found in r²SCAN0, unlike the real metal) and orthorhombic S₈ (space group Fddd).", "Magnetism: no moments.", "r²SCAN had relaxed the crystal to 21.60 Å³ per atom.", "Band gap (r²SCAN0): 4.24 eV, indirect, from Γ to the zone-boundary point k = (0, 0.5, 1). The least direct gap is 5.34 eV, at the zone-boundary point k = (0, 0.5, 1). On this structure r²SCAN's gap is 2.68 eV, and its least direct gap is 3.67 eV. Here k is in the reciprocal axes of the conventional cell. r²SCAN0 is meant for wide gaps. In our tests, those that it put under 5 eV were 0.8 eV too wide on average."]}, "run_times": {"this_calculation": ["r²SCAN single point, 4 runs (4 atoms): from 3 s (64 k-points) to 6 s (500 k-points) on 4 vCPUs, summing to 19 s.", "r²SCAN relaxation (4 atoms, 108 k-points, 5 steps): 5 s on 4 vCPUs (Intel Xeon 6975P-C).", "r²SCAN0 relaxation (4 atoms, 64 k-points, 3 steps): 8 s on 16 vCPUs (AMD EPYC).", "r²SCAN single point with band energies, 2 runs (4 atoms, 108 k-points): 3 s (bands at 8 k-points) and 4 s (bands at 88 k-points) on 4 vCPUs (AMD EPYC).", "r²SCAN0 single point (4 atoms, 108 k-points): 5 s on 16 vCPUs (AMD EPYC).", "Together these used 5.5 vCPU-minutes."]}}